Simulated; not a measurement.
{"formula": "Ba4CaZr5O15", "space_group": "P4/m", "property": "refractive index and optical absorption", "method": {"name": "r²SCAN by independent particles, moved to HSE06's gap, without excitons, local fields, phonons or spin–orbit coupling", "program": "dft", "known_error": "In our tests on 54 crystals with direct gaps over 1.2 eV, it missed the refractive index measured below the gap by 3% on average, while Abbe numbers were about a quarter too high, and absorption near the edge was often only half the measured."}, "notes": ["The remaining notes are on the crystal's structure and ground state.", "The gap in r²SCAN is typically 20 to 30% too narrow, by our tests."], "caution": "The crystal's structure or ground state is in some doubt; see the notes after the results.", "values": {"refractive_index_at_long_wavelengths": 2.02, "electronic_permittivity": 4.09, "refractive_index_at_589_nm": 2.06, "birefringence_at_long_wavelengths": 0.001, "birefringence_at_589_nm": 0.001, "abbe_number": 36, "onset_of_direct_absorption_at_1_per_μm_eV": 5.08, "onset_above_band_gap_eV": 0.36, "onset_of_direct_absorption_at_10_per_μm_eV": 5.63, "direct_absorption_at_589_nm_per_μm": 0, "efficiency_of_an_ideal_solar_cell_0.5_μm_thick_by_direct_absorption_percent": 0.0}, "structure": {"cell": {"a": 9.359, "c": 4.188}, "sites": [["Ba", "4j", 0.1992, 0.3987, 0], ["Ca", "1a", 0, 0, 0], ["Zr", "1d", 0.5, 0.5, 0.5], ["Zr", "4k", 0.0988, 0.7034, 0.5], ["O", "1c", 0.5, 0.5, 0], ["O", "2f", 0, 0.5, 0.5], ["O", "4j", 0.0969, 0.7086, 0], ["O", "4k", 0.0977, 0.1955, 0.5], ["O", "4k", 0.3007, 0.6035, 0.5]], "relaxed_in": "r²SCAN", "starting_structure": "a calculated one from the Materials Project"}, "ground_state": {"method": "r²SCAN", "program": "dft", "energy_above_hull_meV_per_atom": 40, "magnetic_order": "none"}, "notes_on_the_results": {"notes": ["Every transition is moved up by 1.02 eV, which makes the least direct gap 5.04 eV, as in HSE06. The band gap in HSE06 is 4.72 eV, and without phonons nothing is absorbed between the two. The calculated cell is nearly 5 copies of a smaller one, whose bands it folds together, so the least direct gap here may be an indirect gap of that smaller cell.", "The transition across r²SCAN's least direct gap, at Γ in this cell's folded zone, is weak: its Kane energy 2|p|²/m is 0.76 eV, as a mean over polarisations (0.77 across c and 0.75 along c). Several states lie at each end, and the Kane energy is summed over those at one end. The first transition at that point whose mean Kane energy is 1 eV or more lies 0.76 eV higher.", "Up to 12 eV, the mean ε₂, smoothed by 0.1 eV, has peaks of 7.5 at 7.6 eV, 6.3 at 9.6 eV and 5.7 at 11.1 eV.", "The onsets share the error of HSE06's gap. In our tests on crystals other than halides to which it gave 4 to 6 eV, HSE06 missed 14 measured band gaps by 0.4 eV on average, nearly always too narrow, and 28 edges of absorption by as much, either way.", "The remaining notes are on the crystal's structure and ground state.", "Another structure of this formula, one from the Materials Project in space group I-42m, lies 11 meV per atom below the crystal."]}, "run_times": {"this_property": ["HSE06 single point with band energies (25 atoms, 12 k-points, bands at 7 k-points): 20 s on 16 vCPUs (AMD EPYC).", "r²SCAN single point with independent-particle optics (25 atoms, 63 k-points, 228 bands, k·p interpolation between the k-points): 2.1 min on 4 vCPUs (AMD EPYC).", "r²SCAN single point with independent-particle optics (25 atoms, 63 k-points, 1 k-point for the optics, 94 empty bands): 26 s on 4 vCPUs (AMD EPYC).", "Together these used 16 vCPU-minutes."]}}